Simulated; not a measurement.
{"formula": "C14H14MnN10", "space_group": "P-1", "property": "relaxed structure and formation energy", "method": {"name": "r²SCAN+rVV10", "program": "dft", "known_error": "On molecular and organic crystals with hydrogen in our tests, none with a Hubbard U, it put 14 formation energies 0.1 eV per atom below their measured enthalpies, and made volumes 5% too small, on average. Its competing phases and elements may have used any of our builds. Put on one zero, their energies agreed within 0.13 meV per atom in nine of ten, but about one magnetic run in fifty ended in another state."}, "notes": ["The hull is built from a list of measured and predicted phases of these elements, in the same method. Most of those were relaxed by a learned potential and then loosely by DFT, which in a few left the potential's cell as it was.", "In our tests the cohesive energies of 22 transition metals missed by 0.4 eV per atom on average, and a compound carries its elements' errors in proportion.", "The formation energy leaves out zero-point energy, which matters with so much hydrogen.", "An organic compound can lie far above the hull and still keep, since its bonds change only over high barriers.", "The groups are judged by their atoms' distances, and leave out bonds to metals.", "A label such as C1 counts that element's sites, in the structure's order.", "Our list of phases has no other structure of this formula, so none was compared.", "r²SCAN makes azides too stable beside N₂. In our tests without dispersion, 11 metal azides all came out below their measured formation enthalpies (Gray and Waddington, 1956, Proc. R. Soc. Lond. A 235, 106), by 0.5 to 1.1 eV for each N₃ group. So an azide can seem stable though the real one would release energy by giving off N₂.", "Its gap is called direct or indirect in the zone of the magnetic cell, which is twice as large as the crystal's primitive cell and folds its bands.", "Without a U, the gap in r²SCAN+rVV10 of a compound with moments on an open d shell can be several times too narrow.", "r²SCAN+rVV10 can choose the wrong magnetic order, or give one to a crystal that really has none."], "structure": {"cell": {"a": 8.403, "b": 8.377, "c": 11.642, "alpha": 105.87, "beta": 103.66, "gamma": 94.04}, "sites": [["Mn", "2i", 0.1983, 0.018, 0.4879], ["C", "2i", 0.0126, 0.2161, 0.1613], ["C", "2i", 0.0385, 0.1253, 0.2471], ["C", "2i", 0.1223, 0.3628, 0.188], ["C", "2i", 0.1242, 0.8404, 0.9528], ["C", "2i", 0.144, 0.734, 0.0377], ["C", "2i", 0.2006, 0.6837, 0.5611], ["C", "2i", 0.2328, 0.5673, 0.6246], ["C", "2i", 0.2532, 0.4081, 0.2937], ["C", "2i", 0.2704, 0.3082, 0.3716], ["C", "2i", 0.3487, 0.6158, 0.739], ["C", "2i", 0.3834, 0.8911, 0.7181], ["C", "2i", 0.4227, 0.2718, 0.0117], ["C", "2i", 0.438, 0.165, 0.0965], ["C", "2i", 0.4301, 0.7802, 0.7867], ["N", "2i", 0.0432, 0.1376, 0.6027], ["N", "2i", 0.0822, 0.2433, 0.7016], ["N", "2i", 0.119, 0.3455, 0.7962], ["N", "2i", 0.1629, 0.1704, 0.3504], ["N", "2i", 0.2169, 0.9802, 0.9707], ["N", "2i", 0.2725, 0.8447, 0.608], ["N", "2i", 0.3103, 0.8522, 0.3607], ["N", "2i", 0.3422, 0.0276, 0.0787], ["N", "2i", 0.4124, 0.1956, 0.6047], ["N", "2i", 0.449, 0.8304, 0.3796], ["H", "2i", 0.0458, 0.9872, 0.769], ["H", "2i", 0.0317, 0.7213, 0.0687], ["H", "2i", 0.106, 0.4407, 0.127], ["H", "2i", 0.115, 0.6501, 0.4698], ["H", "2i", 0.1602, 0.6075, 0.9878], ["H", "2i", 0.1709, 0.4394, 0.5841], ["H", "2i", 0.2475, 0.7889, 0.1188], ["H", "2i", 0.3418, 0.5196, 0.316], ["H", "2i", 0.3299, 0.2108, 0.9252], ["H", "2i", 0.3716, 0.3381, 0.4549], ["H", "2i", 0.3858, 0.392, 0.0545], ["H", "2i", 0.376, 0.5247, 0.7886], ["H", "2i", 0.4383, 1.0216, 0.7547], ["H", "2i", 0.4579, 0.7002, 0.0058]], "relaxed_in": "r²SCAN+rVV10", "before_relaxation": {"source": "a measured one from the Crystallography Open Database", "space_group": "P-1", "cell": {"a": 8.605, "b": 8.621, "c": 11.816, "alpha": 104.87, "beta": 104.97, "gamma": 94.77}, "sites": [["Mn", "2i", 0.1979, 0.0182, 0.491], ["C", "2i", 0.0124, 0.2151, 0.1641], ["C", "2i", 0.0398, 0.1258, 0.2477], ["C", "2i", 0.1169, 0.3598, 0.1934], ["C", "2i", 0.1242, 0.8433, 0.9514], ["C", "2i", 0.1451, 0.7402, 0.0374], ["C", "2i", 0.1991, 0.6922, 0.5692], ["C", "2i", 0.2348, 0.5792, 0.6305], ["C", "2i", 0.2446, 0.4065, 0.2998], ["C", "2i", 0.2628, 0.309, 0.3757], ["C", "2i", 0.3533, 0.6249, 0.7426], ["C", "2i", 0.3879, 0.8907, 0.7203], ["C", "2i", 0.4095, 0.2645, 0.0091], ["C", "2i", 0.4298, 0.1611, 0.0953], ["C", "2i", 0.4356, 0.7831, 0.7887], ["N", "2i", 0.045, 0.1355, 0.6015], ["N", "2i", 0.0827, 0.2402, 0.6985], ["N", "2i", 0.1164, 0.3401, 0.79], ["N", "2i", 0.1609, 0.1703, 0.3531], ["N", "2i", 0.2132, 0.9785, 0.9684], ["N", "2i", 0.2726, 0.8475, 0.6124], ["N", "2i", 0.31, 0.8562, 0.3653], ["N", "2i", 0.3398, 0.0264, 0.0782], ["N", "2i", 0.4199, 0.1919, 0.6059], ["N", "2i", 0.4451, 0.8344, 0.3814], ["H", "2i", 0.0301, 0.9711, 0.7704], ["H", "2i", 0.05, 0.732, 0.065], ["H", "2i", 0.101, 0.4255, 0.1414], ["H", "2i", 0.12, 0.6597, 0.4936], ["H", "2i", 0.1598, 0.6336, 0.9958], ["H", "2i", 0.1801, 0.4729, 0.5974], ["H", "2i", 0.239, 0.789, 0.1064], ["H", "2i", 0.3169, 0.5023, 0.3195], ["H", "2i", 0.328, 0.2071, 0.9339], ["H", "2i", 0.3501, 0.3402, 0.4466], ["H", "2i", 0.3764, 0.3643, 0.0456], ["H", "2i", 0.3775, 0.5501, 0.7864], ["H", "2i", 0.4393, 0.9983, 0.7517], ["H", "2i", 0.4888, 0.712, 0.0072]]}}, "values": {"formation_energy_eV_per_atom": 0.055, "energy_above_hull_meV_per_atom": 278, "cohesive_energy_eV_per_atom": 4.87, "band_gap_eV": 1.18, "gap_is_direct": true, "least_direct_gap_eV": 1.18, "density_g_per_cm3": 1.65, "volume_Å3_per_atom": 9.72, "magnetic_order": "antiferromagnetic", "kind_of_order_is_decided_in_this_method": true, "net_moment_μB_per_formula_unit": 0.0, "covalent_groups_of_non_metals_per_formula_unit": {"C14H14N4": 1, "N3": 2}, "dimensions_of_bonding": 2, "is_polar": false, "nearest_neighbours_Å": {"C–H": 1.08, "N–N": 1.15, "C–N": 1.29, "C–C": 1.38, "Mn–N": 2.16}, "neighbours": {"Mn": "6 N at 2.16 to 2.30 Å [MnN₆ octahedron, angles 77 to 101°]", "C1 and C14": "3 C at 1.39 to 1.47 Å", "C2, C6, C9 and C11": "1 H at 1.08 Å, 1 N at 1.33 to 1.34 Å and 1 C at 1.38 to 1.40 Å (N–C–C 123°)", "C3, C7, C8 and C10": "1 H at 1.08 Å and 2 C at 1.38 to 1.40 Å (C–C–C 119°)", "C4 and C13": "1 N at 1.29 to 1.30 Å and 2 C at 1.47 to 1.49 Å", "C5 and C12": "3 H at 1.08 to 1.10 Å and 1 C at 1.49 Å", "N1": "1 N at 1.20 Å and 2 Mn at 2.18 and 2.19 Å", "N2 and N10": "2 N at 1.15 to 1.20 Å (178 to 180° apart)", "N3": "1 N at 1.15 Å", "N4 and N6": "2 C at 1.33 to 1.34 Å (118° apart) and 1 Mn at 2.29 to 2.30 Å", "N5 and N8": "1 C at 1.29 to 1.30 Å and 1 N at 1.37 Å (C–N–N 114 to 115°)", "N7 and N9": "1 N at 1.17 to 1.18 Å and 1 Mn at 2.16 to 2.17 Å (N–N–Mn 126 to 127°)", "H1, H2, H3, H4, H5, H6, H7, H8, H9, H10, H11, H12, H13 and H14": "1 C at 1.08 to 1.10 Å"}, "shortest_distances_of_other_pairs_Å": {"Mn–Mn": 3.41}, "lowest_mixture_of_other_formulas": [{"formula": "C3H6N6", "space_group": "P2_1/c", "share_of_atoms": 0.417, "formation_energy_eV_per_atom": -0.23}, {"formula": "C", "share_of_atoms": 0.276}, {"formula": "NH3", "space_group": "P2_13", "share_of_atoms": 0.256, "formation_energy_eV_per_atom": -0.365, "structure_is_from": "the Materials Project"}, {"formula": "MnN", "space_group": "Fm-3m", "share_of_atoms": 0.051, "formation_energy_eV_per_atom": -0.664, "structure_is_from": "the Materials Project"}], "energy_above_that_mixture_meV_per_atom": 278}, "measured": ["Measured at an unlisted temperature: a = 8.605 Å, b = 8.621 Å, c = 11.816 Å, α = 104.87°, β = 104.97° and γ = 94.77° (Inorganic Chemistry, 2005; COD 4310115). The relaxed volume is 6.2% smaller. In the measured cell, the relaxed fractional coordinates put every atom but H within 0.12 Å of its measured place, and every H within 0.29 Å. A measured place of H is often rough, above all where it was found with X-rays, which hardly see H and put it too near the atom that it is bonded to."], "notes_on_the_results": {"notes": ["DFT reaches this structure both by itself and after a learned potential has taken the relaxation's first steps. No distortion of lower symmetry was looked for, except any that an order of spins or orbitals brings, so the crystal may be unstable against one.", "Its volume ends 6% smaller than in the measured structure from which it began. The calculation leaves out thermal and zero-point expansion.", "Through its 6 N, Mn shares an edge with 1 Mn. That count leaves out C.", "The strongest bonds, judged by their lengths, form layers, and the shortest contact between those is H–H at 2.35 Å. Between atoms other than H it is C–N at 3.18 Å.", "The formation energy is relative to antiferromagnetic δ-Mn (lower in r²SCAN+rVV10 than its usual form), graphite, N₂ molecules and H₂ molecules."]}, "run_times": {"relaxation_and_ground_state": ["The learned potential PET-OMat, first guess at the structure, which DFT may not use (78 atoms): 1.7 min on 4 vCPUs (AMD EPYC).", "r²SCAN+rVV10 single point, 26 runs (spin-polarised): from 20 s (78 atoms, 18 k-points) to 79 s (78 atoms, 96 k-points) on 16 vCPUs, summing to 15 min.", "r²SCAN+rVV10 relaxation, 6 runs (spin-polarised): from 41 s (78 atoms, 30 k-points, 2 steps) to 4.5 min (78 atoms, 45 k-points, 22 steps) on 16 vCPUs (AMD EPYC), summing to 13 min.", "r²SCAN+rVV10 single point with band energies, 2 runs (156 atoms, 36 k-points, spin-polarised): 3.0 min (bands at 29 k-points) and 3.6 min (bands at 50 k-points) on 16 vCPUs (AMD EPYC).", "Together these used 9.2 vCPU-hours."]}}